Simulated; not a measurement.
{"formula": "CoNiPd4", "space_group": "Cmmm", "property": "magnetic moments under pressure", "method": {"name": "r²SCAN, from cells of slightly less and more volume with the shape and atoms relaxed, at 0 K", "program": "dft", "known_error": "In our tests of r²SCAN on three strongly magnetic metals, the net moment's fall with pressure was within 12% of the measured one in two of them, but three times too small in YFe₂, and in 29 crystals whose d ln m/d ln V was 1 or more, another meta-GGA found no magnetic order in half, and typically differed by a factor of two in the rest."}, "notes": ["The remaining notes are on the crystal's structure and ground state.", "r²SCAN puts the magnetic metals Cr, Fe and Co too low in energy beside many of their compounds, so one that has been made can seem unstable, most of all where that element is among its competing phases.", "r²SCAN can give a metal moments that are too large, or that the real one lacks, and can choose the wrong order."], "caution": "Some of these results are doubtful; see the notes after them.", "values": {"log_moment_slope_with_log_volume": 0.07, "hydrostatic_bulk_modulus_GPa": 180}, "structure": {"cell": {"a": 3.845, "b": 11.148, "c": 3.853}, "sites": [["Co", "2a", 0, 0, 0], ["Ni", "2c", 0.5, 0, 0.5], ["Pd", "4i", 0, 0.3433, 0], ["Pd", "4j", 0, 0.1581, 0.5]], "relaxed_in": "r²SCAN", "starting_structure": "a guess, made by putting other elements into another crystal's structure, and relaxing or resizing it with learned potentials"}, "ground_state": {"method": "r²SCAN", "program": "dft", "energy_above_hull_meV_per_atom": 3, "magnetic_order": "ferromagnetic"}, "notes_on_the_results": {"notes": ["With 2% less and more volume (steps of 0.02 in ln V), and the shape and atoms relaxed, in the same magnetic order, the pressure changes by +3.79 and −3.42 GPa, which is a bulk modulus of 180 GPa. Each 1% of volume changes a by 0.32%, b by 0.33% and c by 0.35%.", "The integral of the spin density's size, which is 0.81 μB per atom, changes by −0.14% when squeezed and by +0.15% when stretched, so d ln m/d ln V is 0.07. The net moment changes by −0.002 and +0.002 μB per formula unit.", "Its elastic constants didn't settle whether the structure is mechanically stable, and these results are for it with its symmetry kept."]}, "run_times": {"this_property": ["r²SCAN relaxation in a fixed cell, 6 runs (6 atoms, 972 k-points, spin-polarised): from 16 s (1 step) to 35 s (3 steps) on 16 vCPUs (Intel Xeon), summing to 2.4 min."]}}